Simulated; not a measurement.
{"formula": "NaGdGeO4", "space_group": "Pnma", "property": "Raman spectrum", "method": {"name": "harmonic modes at Γ, from force constants by displacements in r²SCAN, and Raman tensors by perturbation theory in PBEsol, with Placzek's formula for a powder's areas at 532 nm and 300 K, off resonance", "program": "The DFT code, with our own scripts for the modes, their symmetries and their areas", "known_error": "In our tests on 11 magnets with a gap, ten of them with a U, half of 62 measured Raman lines were met within 1.2%, and nine in ten within 3.8%."}, "notes": ["Strongest means of largest area. Widths aren't calculated, and a narrow line may stand taller.", "At third order the DFT code takes a magnet only in a GGA without a U, whose gap is usually far too narrow, and the response may then be several times too large. So the lines' areas, the permittivity and any longitudinal frequency are unsettled, and nothing that rests on them counts as a value.", "Only a few kinds of bond are examined in naming a mode's motion, so it may also stretch others.", "Scattering by magnons is left out.", "The remaining notes are on the crystal's structure and ground state.", "The gap in r²SCAN is typically 20 to 30% too narrow, by our tests.", "r²SCAN can choose the wrong magnetic order, or give one to a crystal that really has none."], "caution": "The crystal's structure or ground state is in some doubt; see the notes after the results.", "values": {"lines_allowed_by_symmetry": 36, "strongest_line_cm-1": null, "strongest_line_percent_of_area": null, "strongest_line_efficiency_1e-9_per_cm_per_sr": null, "total_efficiency_1e-9_per_cm_per_sr": null, "lines": [{"frequency_cm-1": 60, "symmetry": "B3g", "area_percent_of_strongest": null, "kinetic_energy_and_motion": "Gd 75%"}, {"frequency_cm-1": 67, "symmetry": "Ag", "area_percent_of_strongest": null, "kinetic_energy_and_motion": "Gd 70%, Ge 15%"}, {"frequency_cm-1": 104, "symmetry": "Ag", "area_percent_of_strongest": null, "kinetic_energy_and_motion": "Gd 68%, Ge 21%"}, {"frequency_cm-1": 106, "symmetry": "B2g", "area_percent_of_strongest": null, "kinetic_energy_and_motion": "Gd 74%, Ge 17%"}, {"frequency_cm-1": 107, "symmetry": "B1g", "area_percent_of_strongest": null, "kinetic_energy_and_motion": "Gd 54%, Ge 34%"}, {"frequency_cm-1": 130, "symmetry": "B2g", "area_percent_of_strongest": null, "kinetic_energy_and_motion": "Gd 59%, O 23%, Ge 18%"}, {"frequency_cm-1": 151, "symmetry": "B1g", "area_percent_of_strongest": null, "kinetic_energy_and_motion": "O 80%, Ge 17%; turns GeO₄ groups"}, {"frequency_cm-1": 157, "symmetry": "B3g", "area_percent_of_strongest": null, "kinetic_energy_and_motion": "O 78%, Ge 20%; turns GeO₄ groups"}, {"frequency_cm-1": 166, "symmetry": "Ag", "area_percent_of_strongest": null, "kinetic_energy_and_motion": "Ge 37%, O 37%, Gd 26%; shifts GeO₄ groups"}, {"frequency_cm-1": 169, "symmetry": "B3g", "area_percent_of_strongest": null, "kinetic_energy_and_motion": "O 51%, Ge 32%, Gd 17%"}, {"frequency_cm-1": 175, "symmetry": "B1g", "area_percent_of_strongest": null, "kinetic_energy_and_motion": "O 50%, Gd 34%, Ge 16%"}, {"frequency_cm-1": 178, "symmetry": "B2g", "area_percent_of_strongest": null, "kinetic_energy_and_motion": "Ge 47%, O 32%, Gd 21%; shifts GeO₄ groups"}, {"frequency_cm-1": 203, "symmetry": "Ag", "area_percent_of_strongest": null, "kinetic_energy_and_motion": "Ge 44%, Gd 30%, O 26%; shifts GeO₄ groups"}, {"frequency_cm-1": 221, "symmetry": "B2g", "area_percent_of_strongest": null, "kinetic_energy_and_motion": "Ge 49%, Gd 31%, O 20%"}, {"frequency_cm-1": 242, "symmetry": "B3g", "area_percent_of_strongest": null, "kinetic_energy_and_motion": "O 97%"}, {"frequency_cm-1": 270, "symmetry": "B1g", "area_percent_of_strongest": null, "kinetic_energy_and_motion": "O 99%; bends GeO₄ groups"}, {"frequency_cm-1": 274, "symmetry": "B2g", "area_percent_of_strongest": null, "kinetic_energy_and_motion": "O 89%; turns GeO₄ groups"}, {"frequency_cm-1": 275, "symmetry": "Ag", "area_percent_of_strongest": null, "kinetic_energy_and_motion": "O 89%; turns GeO₄ groups"}, {"frequency_cm-1": 347, "symmetry": "B3g", "area_percent_of_strongest": null, "kinetic_energy_and_motion": "O 94%; stretches Gd–O"}, {"frequency_cm-1": 352, "symmetry": "Ag", "area_percent_of_strongest": null, "kinetic_energy_and_motion": "O 95%; bends GeO₄ groups"}, {"frequency_cm-1": 362, "symmetry": "B1g", "area_percent_of_strongest": null, "kinetic_energy_and_motion": "O 84%; stretches Gd–O"}, {"frequency_cm-1": 364, "symmetry": "B2g", "area_percent_of_strongest": null, "kinetic_energy_and_motion": "O 95%; bends GeO₄ groups"}, {"frequency_cm-1": 402, "symmetry": "B3g", "area_percent_of_strongest": null, "kinetic_energy_and_motion": "O 85%, Ge 15%; bends GeO₄ groups"}, {"frequency_cm-1": 410, "symmetry": "Ag", "area_percent_of_strongest": null, "kinetic_energy_and_motion": "O 80%, Ge 18%; bends GeO₄ groups"}, {"frequency_cm-1": 415, "symmetry": "B1g", "area_percent_of_strongest": null, "kinetic_energy_and_motion": "O 92%; bends GeO₄ groups"}, {"frequency_cm-1": 438, "symmetry": "B2g", "area_percent_of_strongest": null, "kinetic_energy_and_motion": "O 79%; bends GeO₄ groups"}, {"frequency_cm-1": 447, "symmetry": "Ag", "area_percent_of_strongest": null, "kinetic_energy_and_motion": "O 83%, Ge 17%; bends GeO₄ groups"}, {"frequency_cm-1": 528, "symmetry": "B2g", "area_percent_of_strongest": null, "kinetic_energy_and_motion": "O 87%; bends GeO₄ groups"}, {"frequency_cm-1": 640, "symmetry": "B1g", "area_percent_of_strongest": null, "kinetic_energy_and_motion": "O 83%, Ge 17%; stretches Ge–O antisymmetrically"}, {"frequency_cm-1": 642, "symmetry": "B3g", "area_percent_of_strongest": null, "kinetic_energy_and_motion": "O 85%; stretches Ge–O antisymmetrically"}, {"frequency_cm-1": 697, "symmetry": "Ag", "area_percent_of_strongest": null, "kinetic_energy_and_motion": "O 84%, Ge 16%; stretches Ge–O antisymmetrically"}, {"frequency_cm-1": 700, "symmetry": "B2g", "area_percent_of_strongest": null, "kinetic_energy_and_motion": "O 84%, Ge 16%; stretches Ge–O antisymmetrically"}, {"frequency_cm-1": 753, "symmetry": "Ag", "area_percent_of_strongest": null, "kinetic_energy_and_motion": "O 83%, Ge 17%; stretches Ge–O antisymmetrically"}, {"frequency_cm-1": 772, "symmetry": "B2g", "area_percent_of_strongest": null, "kinetic_energy_and_motion": "O 96%; stretches Ge–O"}, {"frequency_cm-1": 777, "symmetry": "Ag", "area_percent_of_strongest": null, "kinetic_energy_and_motion": "O 97%; stretches Ge–O"}, {"frequency_cm-1": 791, "symmetry": "B2g", "area_percent_of_strongest": null, "kinetic_energy_and_motion": "O 86%; stretches Ge–O antisymmetrically"}], "optical_modes_by_where_symmetry_allows_them": {"Raman": "11Ag + 7B1g + 11B2g + 7B3g", "infrared": "13B1u + 9B2u + 13B3u", "neither Raman nor infrared": "10Au"}, "mean_electronic_permittivity_in_PBEsol": null}, "structure": {"cell": {"a": 11.53, "b": 6.533, "c": 5.291}, "sites": [["Na", "4a", 0, 0, 0], ["Gd", "4c", 0.2218, 0.25, 0.4998], ["Ge", "4c", 0.4047, 0.25, 0.0596], ["O", "4c", 0.0452, 0.25, 0.3179], ["O", "4c", 0.3922, 0.25, 0.7337], ["O", "8d", 0.1707, 0.5442, 0.7099]], "relaxed_in": "r²SCAN", "starting_structure": "a calculated one from the Materials Project"}, "ground_state": {"method": "r²SCAN", "program": "dft", "energy_above_hull_meV_per_atom": 0, "magnetic_order": "antiferromagnetic", "kind_of_order_is_decided_in_this_method": false}, "notes_on_the_results": {"notes": ["By the unsettled areas, the line of largest area, at 777 cm⁻¹ and of symmetry Ag, has an efficiency of 107 × 10⁻⁹ per cm and steradian, and 25% of the area of all the lines. Together, they have 427 × 10⁻⁹ per cm and steradian.", "In the vibration at 777 cm⁻¹, with the largest move of an atom taken as 0.1 Å, the first-order changes of length include +0.03 to +0.11 Å for Ge–O (1.73 to 1.79 Å long, and changing most at 1.73), −0.07 to 0.00 Å for Gd–O (2.25 to 2.39 Å long, and changing most at 2.32) and −0.04 to 0.00 Å for Na–O (2.40 to 2.51 Å long, and changing most at 2.40).", "For the three strongest lines by the unsettled areas, the sites with at least 15% of the kinetic energy are: O2 (55%) and O1 (29%) in the Ag line at 777 cm⁻¹; O3 (65%), O1 (19%) and Ge (16%) in the Ag line at 697 cm⁻¹; O2 (47%) and O1 (34%) in the B2g line at 364 cm⁻¹. An element's sites are numbered in the structure's order.", "A separate calculation of its harmonic spectrum, by frozen waves, found no imaginary mode at its own wavevectors.", "The remaining notes are on the crystal's structure and ground state.", "The magnetic order is undecided, since the lowest states are too close to rank with confidence.", "The gap depends on the order: in r²SCAN and on the same k-points, another state, with a net moment of 3.5 μB per formula unit, has a gap that is 0.08 eV narrower."]}, "run_times": {"this_property": ["r²SCAN finite-difference Γ-point phonons with their ground state (28 atoms, 24 k-points, spin-polarised): 8.3 min on 16 vCPUs (AMD EPYC).", "PBEsol single point (28 atoms, 24 k-points, spin-polarised): 45 s on 4 vCPUs (Intel Xeon).", "PBEsol single point (28 atoms, 108 k-points, spin-polarised): 61 s on 16 vCPUs (Intel Xeon).", "PBEsol DFPT Raman tensors and χ⁽²⁾ with their ground state (28 atoms, 18 k-points, 96-point k-mesh for the field's response in a reduced basis, spin-polarised): 16 min on 16 vCPUs (AMD EPYC).", "PBEsol single point with band energies, 2 runs (28 atoms, 108 k-points, spin-polarised): 28 s (bands at 54 k-points) and 30 s (bands at 8 k-points) on 16 vCPUs (AMD EPYC).", "Together these used 7.1 vCPU-hours."]}}